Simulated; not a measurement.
{"formula": "Cs2Na12S7", "space_group": "P-3", "property": "orbital make-up of the electronic states", "method": {"name": "r²SCAN, with Löwdin's projections of the states", "program": "our DFT code", "known_error": "In our tests on 61 crystals, our DFT code and VASP agreed within 0.05 eV on a centre and 1 point on a share nine times in ten, but another choice of orbitals often changes a share by 10 to 60% of itself, and typically moves a centre by 0.1 eV, or by 0.3 for an early metal's d and 0.7 for a metal's p."}, "notes": ["Our DFT code projects the states on free atoms' orbitals, made orthogonal by Löwdin's method, and our own script averages over energy, so counts and shares are approximate.", "A shell's centre is the mean energy of the middle 80% of its filled states, over all its element's atoms, and its marks are the means around their 10% and 90% points. Its count includes its share of the bonds, so a formally empty shell has one too.", "Energies are from the valence-band top, and states are counted down to −17 eV. A shell may have gaps between its marks, so its centre is a mean and needn't be a level. Weight in a distant band can pull a mark far out, and the centre too.", "The shares of the highest filled and the lowest empty state are means over any states that are degenerate with them. Those within 0.3 eV can differ, since a flatter band nearby can outweigh that state.", "The empty d shell of Cs isn't projected on, so the other atoms' shares take in part of that weight.", "These states are calculated without spin–orbit coupling, which would split Cs 5p.", "The remaining notes are on the crystal's structure and ground state.", "The gap in r²SCAN is typically 20 to 30% too narrow, by our tests."], "caution": "Some of these results are doubtful; see the notes after them.", "values": {"filled_shells": {"Cs 5p": {"electrons_per_atom": 5.9, "centre_eV": -8.55, "lower_mark_eV": -8.6, "upper_mark_eV": -8.4}, "S 3p": {"electrons_per_atom": 5.4, "centre_eV": -1.28, "lower_mark_eV": -2.1, "upper_mark_eV": -0.6}}, "shares_within_0.3_eV_of_the_valence_band_top_percent": {"S 3p": 96, "the rest": 4}, "shares_within_0.3_eV_of_the_conduction_band_bottom_percent": {"S 3p": 5, "the rest": 95}, "shares_of_the_highest_filled_state_percent": {"S 3p": 98, "the rest": 2}, "shares_of_the_lowest_empty_state_percent": {"the rest": 100}}, "structure": {"cell": {"a": 11.352, "c": 4.501}, "sites": [["Cs", "2d", "1/3", "2/3", 0.2468], ["Na", "6g", 0.0592, 0.4348, 0.7511], ["Na", "6g", 0.1159, 0.2499, 0.245], ["S", "1a", 0, 0, 0], ["S", "6g", 0.1041, 0.7031, 0.7435]], "relaxed_in": "r²SCAN", "starting_structure": "a calculated one from the Alexandria database"}, "ground_state": {"method": "r²SCAN", "program": "our DFT code", "energy_above_hull_meV_per_atom": 27, "magnetic_order": "none"}, "notes_on_the_results": {"notes": ["The highest energy at which Cs 5p holds most of the states is −8.33 eV, and the next band begins 6.00 eV above that.", "The rest of the states lies in shells that aren't named, such as most elements' outer s, or in no orbital, as between the atoms. At the conduction-band bottom it is so large that the named shells are a poor description. Most metals' empty p shells aren't projected on, so their neighbours' counts and shares take in part of that weight."]}, "run_times": {"this_property": ["Our DFT code, r²SCAN single point with density of states (21 atoms, 54 k-points, 432-point k-mesh for the density of states): 56 s on 16 vCPUs (Intel Xeon)."]}}